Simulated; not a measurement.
{"formula": "Ca2B8O15", "space_group": "P-1", "property": "magnetic ground state among collinear orders", "method": {"name": "r²SCAN", "program": "dft", "known_error": "On insulators without a U in our tests, it told rightly whether a magnet has a net moment or is an antiferromagnet in 124 of 135, missed measured ordered moments by 0.4 μB on average, and gave an order to 9 of 22 that really have none. Its competing phases and elements may have used any of our builds. Put on one zero, their energies agreed within 0.13 meV per atom in nine of ten, but about one magnetic run in fifty ended in another state."}, "notes": ["The moments are spins alone, and a site's is that within a sphere whose radius is about 0.4 of its atom's shortest bond.", "A label such as O2 counts that element's sites, in the structure's order.", "Where the moments lie on non-metals, the gap in r²SCAN can be far narrower than a hybrid functional's."], "caution": "Some of these results are doubtful; see the notes after them.", "structure": {"cell": {"a": 6.465, "b": 9.434, "c": 9.769, "alpha": 115.43, "beta": 89.8, "gamma": 100.07}, "sites": [["Ca", "2i", 0.0214, 0.2025, 0.2498], ["Ca", "2i", 0.339, 0.1762, 0.678], ["B", "2i", 0.0324, 0.1585, 0.9298], ["B", "2i", 0.0873, 0.3969, 0.6342], ["B", "2i", 0.2249, 0.828, 0.4719], ["B", "2i", 0.26, 0.9526, 0.2821], ["B", "2i", 0.2597, 0.5402, 0.3411], ["B", "2i", 0.3086, 0.7521, 0.0198], ["B", "2i", 0.4264, 0.5993, 0.76], ["B", "2i", 0.4356, 0.8262, 0.6818], ["O", "2i", -0.0055, 0.7627, 0.4492], ["O", "2i", 0.0407, 0.9301, 0.2292], ["O", "2i", 0.0423, 0.4936, 0.3419], ["O", "2i", 0.1164, 0.7618, 0.968], ["O", "2i", 0.1003, 0.0476, 0.9901], ["O", "2i", 0.2148, 0.2608, 0.9167], ["O", "2i", 0.2813, 0.9565, 0.4307], ["O", "2i", 0.2904, 0.4368, 0.689], ["O", "2i", 0.2914, 0.8972, 0.6378], ["O", "2i", 0.3544, 0.115, 0.2952], ["O", "2i", 0.3404, 0.6981, 0.7023], ["O", "2i", 0.3445, 0.6979, 0.3897], ["O", "2i", 0.3692, 0.8312, 0.1734], ["O", "2i", 0.3583, 0.4152, 0.2879], ["O", "2i", 0.4385, 0.6667, 0.9233]], "relaxed_in": "r²SCAN", "starting_structure": "a calculated one from the Materials Project"}, "values": {"magnetic_order": "ferromagnetic", "kind_of_order_is_decided_in_this_method": false, "net_moment_μB_per_formula_unit": 1.0, "magnetisation_T": 0.044, "site_moments_μB": {"O2": 0.11, "O6": 0.53, "O15": 0.04}}, "ground_state": {"method": "r²SCAN", "program": "dft", "energy_above_hull_meV_per_atom": 73}, "notes_on_the_results": {"notes": ["The lowest orders that were compared lie within 1 meV per magnetic atom of each other, so in this method the crystal would order only below about 10 K, if at all, unless other pairs of spins couple more strongly.", "The crystal's relaxation moved far from the starting structure.", "The magnetic order is undecided, since the lowest states are too close to rank with confidence. One of them has opposed spins and no net moment, and the values are for another.", "This is the lowest state found from 17 collinear starts. The gap depends on the order: in r²SCAN and on the same k-points, another state, with opposed spins and no net moment, has a gap that is 0.08 eV wider."]}}